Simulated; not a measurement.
{"material": "Two layers of HfS₂, antiparallel, with added electrons or holes", "series": ["Two layers of HfS₂, antiparallel: the density of added electrons changes"], "method": "Plane-wave PAW DFT in VASP, for free-standing layers, in r²SCAN+rVV10, rev-vdW-DF2, rev-vdW-DF2 with spin–orbit coupling and LDA at 380 eV and 24×24 k-points. Each method's structures were relaxed with no field or carriers, and their atoms are held, so only the electrons respond. Electrons are added, or for a negative density taken away, with Fermi–Dirac fillings at 300 K and a truncated Coulomb interaction. So their field is the same on both sides, as between two distant, equal gates. A point is null where that field would pull the electrons out into the vacuum. Energies are the electrons' free energies. There is no magnetism, and spin–orbit coupling only where it's named, though it can decide which valleys the carriers fill. VASP's BRMIX warning comes at the first mixing, since the runs start from neutral atoms. At −0.3, +0.3, +1 and +3×10¹³ electrons/cm² the carriers can fill light pockets, so all but the energies are from 45×45 k-points. Each layer's type of structure is assumed, and it may never have been made in that form. The FFT grids are set by hand, so that compared runs share them, and VASP warns wherever one is under its accurate size.", "definitions": "A stacking's letters are its planes' sites from the bottom, with capitals for the anions and a space between layers. Two layers are parallel if the sites run the same way from the first plane of each to its second. In the eclipsed stacking the facing anions lie over each other, and the hollow ones are a third and two thirds of the cell's long diagonal from it. The bridge lies midway between the hollows. The second hollow is the first's mirror image, with the opposite steps. The potential's step is the electrostatic potential in the vacuum above less that below, and so is positive where the dipole points up. With carriers, each side's sloping potential is carried on to the plane midway between the outermost atoms. Each list runs over the stated points.", "known_errors": ["Against measurements, r²SCAN+rVV10's mean absolute error, as a share of their mean, is 38% for the steps of MoS₂'s and WSe₂'s bilayers with up to 5×10¹² carriers/cm² (Deb et al., arXiv:2206.12215; 9 values, mostly too high; 82% in changes between like cases, with 8 of 13 the right way; mark missed). The marks are our own, and were set beforehand. In rev-vdW-DF2 with spin–orbit coupling the error is 52%, with 13 of those changes the right way. Those devices had one gate, where this calculation has two, and their authors warn that the probe underestimates the step under a gate.", "With the atoms held, the lattice's own response is missing."], "added_electrons_1e13_per_cm2": [-3, -1, -0.3, 0, 0.3, 1, 3], "first hollow (AbC AcB)": {"potential's_step_mV": {"r²SCAN+rVV10": [14.3, 18.6, 25.2, 33.1, 21.4, 11.5, 4.9], "LDA": [35.2, 45.8, 59.2, 70.2, 53.8, 33.4, 16.5]}, "carriers'_share_on_each_layer_from_the_bottom": {"r²SCAN+rVV10": [[0.53, 0.47], [0.56, 0.44], [0.61, 0.39], null, [0.34, 0.66], [0.42, 0.58], [0.47, 0.53]], "LDA": [[0.56, 0.44], [0.63, 0.37], [0.7, 0.3], null, [0.22, 0.78], [0.32, 0.68], [0.42, 0.58]]}, "Fermi_level_over_the_carriers'_band_edge_meV": {"r²SCAN+rVV10": [-76.0, -20.0, 21.0, null, -60.0, -28.0, 7.0], "LDA": [-104.0, -33.0, 13.0, null, -55.0, -22.0, 13.0]}}, "energies_meV_per_cell": {"the bridge over the first hollow (AbC AcB)": {"r²SCAN+rVV10": [11.46, 11.72, 11.77, 11.79, 11.79, 11.76, 11.56], "LDA": [10.26, 10.49, 10.52, 10.54, 10.57, 10.59, 10.44]}}, "r²SCAN+rVV10_structure_of_the_first_hollow": {"cell_A": [[3.1411, -1.8135, 0.0], [3.1411, 1.8135, 0.0], [0.0, 0.0, 23.0]], "fractional_positions": {"S": "0.0000 0.0000 0.3077; 0.6667 0.6667 0.4328; 0.0000 0.0000 0.5672; 0.3333 0.3333 0.6923", "Hf": "0.3333 0.3333 0.3702; 0.6667 0.6667 0.6298"}}, "run_times": ["r²SCAN+rVV10 relaxation in VASP, 3 runs (3 to 6 atoms): 53 to 393 s each on 8 vCPUs (AMD EPYC).", "r²SCAN+rVV10 relaxation in VASP (6 atoms): 283 s on 16 vCPUs (AMD EPYC).", "r²SCAN+rVV10 single point with carriers in VASP, 18 runs (6 atoms): 113 to 530 s each on 32 vCPUs (AMD EPYC, Intel Xeon).", "rev-vdW-DF2 relaxation in VASP, 3 runs (3 to 6 atoms): 84 to 272 s each on 8 vCPUs (AMD EPYC).", "rev-vdW-DF2 single point with carriers in VASP, 7 runs (6 atoms): 80 to 112 s each on 16 vCPUs (AMD EPYC, Intel Xeon).", "rev-vdW-DF2 single point with carriers in VASP, 11 runs (6 atoms): 96 to 231 s each on 32 vCPUs (AMD EPYC, Intel Xeon).", "rev-vdW-DF2 single point with carriers and spin–orbit coupling in VASP, 18 runs (6 atoms): 293 to 1,260 s each on 32 vCPUs (AMD EPYC, Intel Xeon).", "LDA relaxation in VASP, 3 runs (3 to 6 atoms): 45 to 224 s each on 8 vCPUs (AMD EPYC).", "LDA single point with carriers in VASP, 7 runs (6 atoms): 56 to 110 s each on 16 vCPUs (AMD EPYC).", "LDA single point with carriers in VASP, 11 runs (6 atoms): 67 to 1,382 s each on 32 vCPUs (AMD EPYC, Intel Xeon)."]}